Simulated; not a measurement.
{"formula": "SrBi2O6", "space_group": "P-31m", "property": "point defect", "of": {"defect": "interstitial Bi"}, "method": {"name": "DD-RSH-CAM supercell at one k-point, with the atoms held where r²SCAN left them after a search in PBEsol, and corrected for its size", "program": "VASP 6.6.1, with our DFT code for the band gap and the permittivities, and pydefect 0.10.1 for the correction", "known_error": "This sort of defect wasn't checked systematically, but donors' levels deeper than 0.1 eV were 0.4 eV from measured ones on average, and anion vacancies' 0.2 eV."}, "notes": ["Charges from +5 to +1 were calculated, in a supercell of 54 atoms whose images lie 9.6 Å apart. There, at one mean-value k-point, away from Γ, VASP relaxed 19 defect structures with PBEsol, and then, with r²SCAN, the best at each charge that the defect held. A relaxation stops, often at its first step in the second functional, once it is predicted to gain under 4 meV more in the first or 8 meV in the second, and that gain is counted. One that runs out of steps may have up to 50 meV left. The size correction (after Kumagai and Oba) uses a static permittivity of 7.7 to 12.4 by axis.", "Each charge's spin was chosen in PBEsol, at a k-point that splits degenerate levels, so a higher one may be the true one. Only its likeliest places were calculated, so a lower one may have been missed. Only the nearest neighbours are listed, so longer bonds may be left out.", "The remaining notes are on the crystal's structure and ground state.", "The gap in r²SCAN is typically 20 to 30% too narrow, by our tests."], "caution": "Some of these results are doubtful; see the notes after them.", "values": {"host_band_gap_eV": 4.07, "stable_charges": null, "transition_levels": [{"charges": "+5/+3", "above_valence_band_eV": null, "below_conduction_band_eV": null}, {"charges": "+3/+2", "above_valence_band_eV": 3.02, "below_conduction_band_eV": 1.05}, {"charges": "+2/+1", "above_valence_band_eV": 3.08, "below_conduction_band_eV": 0.99}, {"charges": "+1/0", "above_valence_band_eV": 4.02, "below_conduction_band_eV": 0.05, "kind": "shallow donor"}]}, "structure": {"cell": {"a": 5.571, "c": 5.369}, "sites": [["Sr", "1a", 0, 0, 0], ["Bi", "2d", "1/3", "2/3", 0.5], ["O", "6k", 0.3706, 0, 0.2831]], "relaxed_in": "r²SCAN", "starting_structure": "a measured one from the Crystallography Open Database"}, "ground_state": {"method": "r²SCAN", "program": "our DFT code", "energy_above_hull_meV_per_atom": 21, "magnetic_order": "none"}, "notes_on_the_results": {"notes": ["VASP then ran DD-RSH-CAM on five of the defect's structures and on the perfect cell, with the atoms held. Those are the states that were stable in r²SCAN or might become so, and the hybrid hasn't tested any other charge. The valence-band top is the perfect cell's highest level, moved by r²SCAN's step from its k-point to the true top, and the gap of 4.1 eV is DD-RSH-CAM's by our DFT code. These values leave out spin–orbit coupling, which widens the ground state's gap by 0.04 eV. DD-RSH-CAM's share of exact exchange falls from 100% at short range to 25% at long range, which is the inverse of the crystal's electronic permittivity, and is half way between at 0.4 Å.", "The study in r²SCAN has these doubts. At a charge of +5, but for the move of the valence-band top to HSE06's, holes are bound hardly more deeply than in the perfect crystal, if at all, and may lie on the host. So that charge isn't counted. Whether a charge more positive than +3 is stable isn't known, since that turns on an energy that this method can't give. The hybrid ran only on its structures, so a level beside a charge of +5 isn't settled here either.", "As the Fermi level rises through the gap, the defect's charge seems to go from +5 to +3, then +2, then +1, then 0. (+5/+3) isn't settled, and came out 1.69 eV above the valence-band top and 2.38 eV below the conduction-band bottom. It takes more than one electron at once (negative U), and there the charge +4 lies 0.32 eV higher. (+3/+2) lies 3.02 eV above the valence-band top and 1.05 eV below the conduction-band bottom. (+2/+1) lies 3.08 eV above the valence-band top and 0.99 eV below the conduction-band bottom. (+1/0) is shallow: no supercell had that charge, and a hydrogen-like model with a calculated band mass of 0.42 free-electron masses binds it by roughly 0.05 eV. No negative state was found to be stable in the gap.", "Counting from the valence-band top, the study from r²SCAN's energies, in HSE06's gap of 2.8 eV, has (+5/+3) at 0.85 eV; (+3/+2) at 2.03 eV; (+2/+1) at 2.12 eV; (+1/0) shallow, about 0.05 eV from the conduction-band bottom by a hydrogen-like model. That puts (+5/+3) 1.92 eV, (+3/+2) 0.74 eV and (+2/+1) 0.65 eV below HSE06's conduction-band bottom. Not all of that study's levels are settled.", "At a charge of +3, it has 6 O at 2.33 Å. At a charge of +2, with one unpaired electron and 69% of the atoms' spin on three O, it has 6 O at 2.24 to 2.44 Å, and one Bi atom has moved 0.7 Å away from it. At a charge of +1, it has 6 O at 2.18 to 2.54 Å, and one Bi atom has moved 0.9 Å away from it. At a charge of +5, it has 6 O at 2.16 Å.", "At a charge of +5, DD-RSH-CAM leaves a force of 1.1 eV/Å, net of any in the perfect cell, on an atom, so that state might gain up to some tenths of an eV by relaxing.", "At a charge of +5 and +3 at least one starting structure didn't settle, or rearranged the whole cell, and is left out. No run was made at a charge of 0, so a deeper state there isn't ruled out. No run was made at a negative charge, since the search stops where PBEsol shows no level of the defect's own for more electrons, so such a state isn't ruled out. At a charge of +5 the correction for the cell's size is 4.9 eV. It takes the charge as a point, and hasn't been tested here at so high a charge, so what rests on that state is less sure than usual. No search was made for a distortion that traps its electron on the host's atoms, and one so light is taken to stay free.", "A shallow level's depth isn't the hybrid's own, since the model takes its mass and permittivity from the study in r²SCAN. The charge +2 is stable by only 0.03 eV, which is within this method's error, so it may not be stable at all. In our tests on nine oxides of Zn, Cd or main-group metals, DD-RSH-CAM's gap was always wider than the measured one, by 0.7 eV on average. So this gap may be too wide, and levels may lie nearer one edge or both than is given.", "The remaining notes are on the crystal's structure and ground state.", "Learned potentials relaxed some other structures of this formula and put them higher, and DFT didn't calculate them, so one may still be lower."]}, "run_times": {"this_property": ["Our DFT code, r²SCAN DFPT permittivity and Born charges with their ground state (9 atoms, 5×5×5 k-mesh, further k-points of its own for the field's response): 9 s on 16 vCPUs (AMD EPYC).", "Our DFT code, RPA@r²SCAN dielectric matrix at one q-point with its ground state (9 atoms, 3 k-points, 1,295 empty bands, 150 eV screening cutoff): 15 s on 16 vCPUs (AMD EPYC).", "Our DFT code, DD-RSH-CAM single point (9 atoms, 80 k-points): 16 s on 16 vCPUs (AMD EPYC).", "Our DFT code, DD-RSH-CAM's screened stand-in single point with band energies, 2 runs (9 atoms, 80 k-points, bands at 1 k-point): 23 to 29 s each on 16 vCPUs.", "Our DFT code, r²SCAN single point (9 atoms, 80 k-points): 3 s on 4 vCPUs (AMD EPYC 9R45).", "Our DFT code, HSE06 single point with band energies (9 atoms, 80 k-points, bands at 1 k-point): 21 s on 16 vCPUs (AMD EPYC).", "Our DFT code, r²SCAN single point with band energies (9 atoms, 150 k-points, bands at 4 k-points): 7 s on 4 vCPUs (AMD EPYC).", "Our DFT code, r²SCAN DFPT Γ-point phonons, permittivity and Born charges with their ground state (9 atoms, 5×5×5 k-mesh, further k-points of its own for the field's response): 19 s on 16 vCPUs (AMD EPYC).", "pydefect, finite-size charge corrections, 29 runs: 2 to 3 s each on 4 vCPUs, summing to 61 s.", "Its runs, timed or not, include those on the perfect crystal, and the semilocal search for the defect's structures."]}}